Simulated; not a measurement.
{"formula": "LaAl12O19", "space_group": "P6_3mc", "property": "surface energy and work function", "of": {"face": "(1 0 -1 1)", "terminations": ["La, with 2 O at 0.15 Å, 3 O (out of 5 O) at 0.29 Å, 3 Al (out of Al3O2) at 0.62 Å, Al (out of AlO) at 0.82 Å, Al (out of AlO) at 0.91 Å, AlO4 (out of Al2O4) at 1.27 Å and 2 O at 1.49 Å beneath it as cut", "Al (out of Al2O4), with O (out of AlO) at 0.39 Å, O (out of AlO) at 0.50 Å, 2 O (out of Al3O2) at 0.73 Å, 2 O (out of 5 O) at 1.03 Å and 2 Al at 1.41 Å beneath it as cut"]}, "method": {"name": "r²SCAN on a slab", "program": "dft", "known_error": "In our r²SCAN tests on four faces of Fe and Ni, work functions were 0.25 to 1.0 eV too low, and Fe's mean surface energy matched measurement; other magnets' are untested."}, "notes": ["The slab was started in the crystal's magnetic order, and no other was tried at the face.", "The surface stress is rough: in our test on one face of a metal, it went from 0.8 to 1.9 N/m with the mesh and the thickness.", "The moments are sizes, for each element's outermost atoms, however deep those lie. Each is within a sphere whose radius is about 0.4 of its atom's shortest bond, so a change in that bond at the face changes the value by that alone.", "The cut isn't flat, but goes round some atoms.", "The slab's two sides differ, so its energy and stress are their means, and any pair of numbers is in the order of the terminations.", "The slab is bare and stoichiometric. A learned potential (PET-OMat) chose its cut and starting positions, from which r²SCAN relaxed it, with its middle held. A reconstruction may have been missed, and no other thickness was tried.", "The remaining notes are on the crystal's structure and ground state.", "Without a U, r²SCAN can turn an insulating oxide or halide with moments into a metal.", "r²SCAN can give a metal moments that are too large, or that the real one lacks, and can choose the wrong order."], "caution": "Some of these results are doubtful; see the notes after them.", "structure": {"cell": {"a": 5.584, "c": 22.158}, "sites": [["La", "2b", "1/3", "2/3", -0.0001], ["Al", "2a", 0, 0, 0.0149], ["Al", "2a", 0, 0, 0.2513], ["Al", "2b", "1/3", "2/3", 0.2781], ["Al", "2b", "1/3", "2/3", 0.4416], ["Al", "2b", "1/3", "2/3", 0.5612], ["Al", "2b", "1/3", "2/3", 0.7244], ["Al", "6c", 0.1673, 0.8327, 0.8593], ["Al", "6c", 0.1692, 0.8308, 0.1438], ["O", "2a", 0, 0, 0.1019], ["O", "2a", 0, 0, 0.3968], ["O", "2b", "1/3", "2/3", 0.1956], ["O", "2b", "1/3", "2/3", 0.8069], ["O", "6c", 0.1545, 0.8455, 0.6985], ["O", "6c", 0.1557, 0.8443, 0.3023], ["O", "6c", 0.1815, 0.8185, 0.5022], ["O", "6c", 0.4968, 0.5032, 0.1028], ["O", "6c", 0.4969, 0.5031, 0.9002]], "relaxed_in": "r²SCAN", "starting_structure": "a calculated one from the Materials Project", "slab": {"atoms": 192, "thickness_A": 14.2, "surface_cell": {"a": 5.57, "b": 22.85, "gamma": 96.9}}}, "values": {"mean_surface_energy_J_per_m2": 1.28, "work_function_eV": [3.44, 2.62], "mean_tensile_surface_stress_averaged_over_directions_N_per_m": 3.2, "outer_atoms_move_out_from_slab_middle_A": [{"La": -0.07}, {"Al": -0.35}], "moment_within_spheres_of_topmost_atoms_μB": [{"La": 0.0}, {"La": 0.0}], "their_moment_within_spheres_in_the_crystal_μB": [{"La": 0.33}, {"La": 0.33}]}, "ground_state": {"method": "r²SCAN", "program": "dft", "energy_above_hull_meV_per_atom": 68, "magnetic_order": "ferromagnetic", "kind_of_order_is_decided_in_this_method": false}, "notes_on_the_results": {"notes": ["Relaxing forms new Al–O bonds of 1.90 Å in place of severed ones.", "It moves O atoms by up to 1.1 Å, so the values are of a face that has rearranged, and may no longer end as it was cut.", "The slab has a gap of 0.14 eV, at whose middle the Fermi level is taken.", "The cut breaks 15.0 Al–O (1.77 to 2.02 Å) and 5.5 La–O (2.71 to 2.84 Å) bonds per nm², besides 0.8 Al–O (2.62 Å) contacts, for the two new faces together.", "The remaining notes are on the crystal's structure and ground state.", "The magnetic order is undecided, since the lowest states are too close to rank with confidence.", "A distortion to a lower symmetry strains the crystal by up to 0.6% and shifts atoms by up to 0.08 Å, which is averaged out in the structure that is given.", "The ground state's Fermi level lies about 0.8 eV above a gap of about 5.7 eV, with 2 electrons between them for every 64 atoms."]}, "run_times": {"this_property": ["The learned potential PET-OMat, first guess at the structure, which DFT may not use (64 atoms): 26 s on 4 vCPUs (AMD EPYC).", "The learned potential PET-OMat, screening and relaxations of candidate slabs, 6 runs: from 7 s (at most 96 atoms) to 18 min (at most 200 atoms, 4 faces) on 16 vCPUs (AMD EPYC), summing to 44 min.", "r²SCAN relaxation in a fixed cell (64 atoms, 49 k-points, spin-polarised, cell with vacuum, 6 steps): 7.2 min on 16 vCPUs (AMD EPYC).", "r²SCAN relaxation in a fixed cell, 4 runs (192 atoms, 14 k-points, spin-polarised, cell with vacuum): from 10 min (9 steps) to 44 min (17 steps) on 32 vCPUs (AMD EPYC), summing to 1.7 h.", "r²SCAN single point, 5 runs (spin-polarised): from 1.8 min (64 atoms, 300 k-points) to 11 min (192 atoms, 30 k-points, cell with vacuum) on 16 vCPUs (AMD EPYC), summing to 36 min.", "r²SCAN single point (192 atoms, 30 k-points, spin-polarised, cell with vacuum): 16 min on 32 vCPUs (AMD EPYC).", "r²SCAN single point with band energies (192 atoms, 30 k-points, bands at 13 k-points, spin-polarised, cell with vacuum): 14 min on 16 vCPUs (AMD EPYC).", "r²SCAN single point with band energies (192 atoms, 30 k-points, bands at 14 k-points, spin-polarised, cell with vacuum): 20 min on 32 vCPUs (AMD EPYC).", "Together these used 100 vCPU-hours.", "These runs were for 3 cuts of its faces together."]}}